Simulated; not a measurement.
{"formula": "Ba2ScO3F", "space_group": "I4mm", "property": "dielectric response", "method": {"name": "r²SCAN perturbation theory, at 0 K", "program": "dft", "known_error": "In our tests against measurements, in r²SCAN, electronic permittivities under 5, in transition metals' compounds, were typically 10% off (4 crystals), and static ones under 20 were 4% off (85, mostly measured at room temperature)."}, "notes": ["The indices and the reflectance, at normal incidence, hold well below the gap and above the vibrations, and the polarisability is by Clausius and Mossotti's relation. A single permittivity is a mean over directions, and the single index and the reflectance follow from the mean electronic permittivity. The principal indices are listed lowest first, and the birefringence is their spread.", "Tensors have x along a and y in the plane of a and b, and a Born tensor is that of the atom at its site's listed position, with a row for each direction of the field. An element's sites are numbered in the structure's order.", "The listed frequencies are harmonic, at Γ and transverse, with each degenerate set given once. Stability away from Γ wasn't calculated.", "The static permittivity is for a cell that keeps its shape, so it leaves out any part from a piezoelectric strain.", "The remaining notes are on the crystal's structure and ground state.", "The gap in r²SCAN is typically 20 to 30% too narrow, by our tests."], "values": {"static_permittivity": 17.9, "electronic_permittivity": 3.67, "ionic_permittivity": 14.3, "refractive_index": 1.92, "principal_refractive_indices": [1.889, 1.931, 1.931], "birefringence": 0.041, "reflectance_below_the_gap": 0.099, "electronic_polarisability_Å3_per_formula_unit": 13.1, "static_permittivity_tensor": [[20.7, 0, 0], [0, 20.7, 0], [0, 0, 12.4]], "electronic_permittivity_tensor": [[3.73, 0, 0], [0, 3.73, 0], [0, 0, 3.57]], "born_charges_e": [{"site": "Ba1", "mean": 2.56, "tensor": [[2.62, 0, 0], [0, 2.62, 0], [0, 0, 2.45]]}, {"site": "Ba2", "mean": 2.69, "tensor": [[2.43, 0, 0], [0, 2.43, 0], [0, 0, 3.22]]}, {"site": "Sc", "mean": 3.67, "tensor": [[4.1, 0, 0], [0, 4.1, 0], [0, 0, 2.8]]}, {"site": "O1", "mean": -2.38, "tensor": [[-2.06, 0, 0], [0, -2.06, 0], [0, 0, -3.03]]}, {"site": "O2", "mean": -2.54, "tensor": [[-3.47, 0, 0], [0, -2.37, 0], [0, 0, -1.77]]}, {"site": "F", "mean": -1.47, "tensor": [[-1.25, 0, 0], [0, -1.25, 0], [0, 0, -1.9]]}], "infrared_active_frequencies_cm-1": [84, 132, 158, 175, 176, 223, 247, 306, 421, 486, 500], "permittivity_that_each_adds": [1.13, 6.37, 0.02, 1.65, 0.27, 0.01, 0.79, 2.97, 0.19, 0.57, 0.28], "other_optical_frequencies_cm-1": [254], "highest_polar_longitudinal_frequency_cm-1": 601}, "structure": {"cell": {"a": 4.148, "c": 13.523}, "sites": [["Ba", "2a", 0, 0, 0], ["Ba", "2a", 0, 0, 0.275], ["Sc", "2a", 0, 0, 0.6258], ["O", "2a", 0, 0, 0.4764], ["O", "4b", 0, 0.5, 0.1447], ["F", "2a", 0, 0, 0.8036]], "relaxed_in": "r²SCAN", "starting_structure": "a calculated one from the Materials Project"}, "ground_state": {"method": "r²SCAN", "program": "dft", "energy_above_hull_meV_per_atom": 0, "magnetic_order": "none"}, "notes_on_the_results": {"notes": ["Of the 14.3 that the ions add to the mean permittivity, 6.37 comes from the vibration at 132 cm⁻¹ (kinetic energy 46% F, 25% O and 23% Ba), 2.97 from that at 306 cm⁻¹ (54% O and 46% Sc) and 1.65 from that at 175 cm⁻¹ (34% O, 32% Sc and 29% Ba). The lowest vibration that adds 0.1 or more is at 84 cm⁻¹ (98% Ba), and adds 1.13. The polar vibrations' mean frequency, weighted by what each adds and taken over inverse squares, is 149 cm⁻¹.", "The lowest optical vibration's kinetic energy is 98% Ba, and the highest one's 84% O and 13% Sc."]}, "run_times": {"this_property": ["r²SCAN DFPT Γ-point phonons, permittivity and Born charges with their ground state (7 atoms, 72 k-points, further k-points of its own for the field's response): 31 s on 4 vCPUs (AMD EPYC)."]}}